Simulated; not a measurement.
{"formula": "CrGeON", "space_group": "P4/nmm", "property": "Bader charges", "method": {"name": "r²SCAN+rVV10, with Bader's analysis of the density", "program": "our DFT code", "known_error": "In our tests on over 100 crystals, our DFT code's and VASP's mean charges of an element differed by 0.01 e in the median, and by about 0.3 e at most, in perchlorates, where our DFT code's match a calculation with all the electrons."}, "notes": ["A Bader charge is not an oxidation state: in a salt it's usually smaller, and in an alloy it also counts how the atoms share the space.", "Our own script averages the atoms' charges, and gives any maximum of the density on a bond between two like atoms of a non-metal or metalloid to those atoms.", "Electrons between the atoms, as in an electride, count as an atom's unless the density has a maximum there.", "The remaining notes are on the crystal's structure and ground state.", "r²SCAN+rVV10 can give a metal moments that are too large, or that the real one lacks, and can choose the wrong order."], "caution": "The crystal's structure or ground state is in some doubt; see the notes after the results.", "values": {"mean_charges_e": {"Cr": 1.41, "Ge": 1.31, "O": -1.29, "N": -1.44}, "mean_basin_volumes_Å3": {"Cr": 9.7, "Ge": 16.1, "O": 12.5, "N": 13.8}}, "structure": {"origin_choice": 2, "cell": {"a": 3.621, "c": 7.943}, "sites": [["Cr", "2a", 0.75, 0.25, 0], ["Ge", "2c", 0.25, 0.25, 0.373], ["O", "2b", 0.75, 0.25, 0.5], ["N", "2c", 0.25, 0.25, 0.9169]], "relaxed_in": "r²SCAN+rVV10", "starting_structure": "a calculated one from the Open Quantum Materials Database"}, "ground_state": {"method": "r²SCAN+rVV10", "program": "our DFT code", "energy_above_hull_meV_per_atom": 576, "magnetic_order": "antiferromagnetic", "kind_of_order_is_decided_in_this_method": false}, "notes_on_the_results": {"notes": ["The remaining notes are on the crystal's structure and ground state.", "The magnetic order is undecided, since the lowest states are too close to rank with confidence.", "The ground state's bands, in r²SCAN+rVV10, touch or overlap only slightly, and that functional can close a real gap."]}, "run_times": {"this_property": ["Our DFT code, r²SCAN+rVV10 single point with Bader charges (16 atoms, 400 k-points, spin-polarised): 31 s on 16 vCPUs (Intel Xeon)."]}}